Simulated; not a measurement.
{"material": "amorphous Ga₀.₇Sc₀.₃O₁.₅ on GaN", "family": "amorphous insulators on GaN and silicon carbide", "design": {"channel": "GaN", "host": "Ga", "guest": "Sc", "share": 0.3, "nitrogen": 0}, "what": "one cell of amorphous Ga₀.₇Sc₀.₃O₁.₅", "formula": "Ga32Sc14O69", "method": "Quenched from the melt with the learned potential PET-MAD, which also gave the vibrations, and relaxed with its cell in r²SCAN (our DFT code). The gap with vibrations is from one snapshot, so its difference from the gap at rest is noisy. A gap is at Γ. It passes over one filled level for every 20 anions, and up to as many empty ones that are spread over fewer than ten atoms. The optical permittivity is from r²SCAN in VASP.", "check_against_measurements": {"summary": "Barriers for holes were compared with 18 photoemission values from three groups, mostly of simple oxides on GaN. A change of insulator within one group's values was 0.63 eV off, against 1.03 eV for predicting no change, but among the metal oxides alone it was hardly better than predicting no change. Barriers for electrons failed the same check (1.6 eV off, no better than no change), and oxynitrides, the interface's own dipole and the other properties are unchecked.", "properties": {"barrier for holes": {"bar": "missed, with an error in a change of 0.63 eV, where 0.5 was allowed and predicting no change gives 1.03", "least_change_taken_as_resolved": "0.65 eV"}}, "failed": {"barrier for electrons": "an error in a change of 1.63 eV, against a bar of 0.50 and 1.60 for predicting no change"}}, "known_limit": "Against 12 measured cases on GaN and SiC, ten of this method's conduction edges were within about 0.8 eV, as often high as low. MgO's was about 3 eV too low, and that of an oxide of Al and Ti 1.5 eV too high. So a change in the barrier for electrons between insulators was no better than predicting none.", "caveats": ["By our own rule, a cell is partly crystallised if its cations' strongest Bragg peak is over half a perfect crystal's. Glassy ones have 0.15 to 0.4 of it, and some lie between.", "The hybrid's gaps of these glasses can miss those of real films by about 2 eV either way. Silica's is 9.9 eV against a measured 8.9 (Afanas'ev and Stesmans, 2000), and MgO's barriers on GaN are 2.3 eV for holes and 0.1 for electrons, against a measured 1.2 and 2.8 (Supardan and colleagues, 2019)."], "quench_ps": 15.3, "partly_crystallised": false, "density_g_cm3": 4.325, "optical_permittivity_zz": 3.391, "gap_ev": {"r2scan": 3.274, "hse06": 4.399, "dielectric_dependent_pbe0": 5.58, "dielectric_dependent_pbe0_with_vibrations": 5.281}, "cations": {"Ga": {"anions_around": 4.312, "median_bond_angstrom": 1.876}, "Sc": {"anions_around": 5.786, "median_bond_angstrom": 2.102}}, "largest_force_left_ev_angstrom": 0.031, "structure_from_learned_potential": {"lattice_angstrom": [[11.531, 0.0, 0.0], [0.0, 11.531, 0.0], [0.0, 0.0, 11.531]], "sites_fractional": [["O", 0.2453, 0.004, 0.7713], ["Ga", 0.5927, 0.0365, 0.1985], ["O", 0.6779, 0.7535, 0.2317], ["O", 0.8161, 0.4978, 0.8889], ["Ga", 0.3181, 0.1352, 0.7977], ["O", 0.7954, 0.9709, 0.6843], ["Sc", 0.9587, 0.608, 0.4625], ["Sc", 0.7701, 0.8752, 0.8488], ["Ga", 0.3435, 0.8486, 0.5372], ["O", 0.848, 0.5878, 0.2049], ["O", 0.991, 0.5985, 0.6386], ["Ga", 0.595, 0.7971, 0.104], ["O", 0.095, 0.9154, 0.9397], ["Sc", 0.6138, 0.2215, 0.6952], ["O", 0.7555, 0.3549, 0.1743], ["Sc", 0.8511, 0.5986, 0.7492], ["Ga", 0.0005, 0.5601, 0.144], ["Ga", 0.1133, 0.501, 0.63], ["O", 0.8641, 0.459, 0.4122], ["Sc", 0.7457, 0.8471, 0.3648], ["O", 0.4988, 0.7062, 0.0158], ["O", 0.1987, 0.3476, 0.0511], ["O", 0.04, 0.1627, 0.0276], ["O", 0.008, 0.3459, 0.8399], ["O", 0.7361, 0.7979, 0.0137], ["Sc", 0.4767, 0.7628, 0.836], ["O", 0.3181, 0.0729, 0.2593], ["O", 0.9484, 0.166, 0.5633], ["Ga", 0.0501, 0.3151, 0.9992], ["O", 0.2465, 0.1567, 0.5061], ["O", 0.8244, 0.4343, 0.6639], ["Ga", 0.7383, 0.1328, 0.9405], ["O", 0.3361, 0.7257, 0.2504], ["O", 0.1305, 0.5141, 0.4667], ["O", 0.6639, 0.0019, 0.3346], ["O", 0.4558, 0.7463, 0.642], ["O", 0.1327, 0.8865, 0.2048], ["Ga", 0.4812, 0.5093, 0.9579], ["Sc", 0.3842, 0.3971, 0.7359], ["O", 0.4521, 0.5827, 0.8149], ["O", 0.3391, 0.5004, 0.3501], ["Ga", 0.5976, 0.6932, 0.5889], ["Ga", 0.785, 0.4224, 0.0307], ["O", 0.4165, 0.3188, 0.1496], ["Ga", 0.3367, 0.2873, 0.0044], ["Ga", 0.2116, 0.0592, 0.3857], ["Sc", 0.3132, 0.8957, 0.2227], ["O", 0.4236, 0.3675, 0.904], ["O", 0.8801, 0.9301, 0.4642], ["O", 0.8812, 0.8563, 0.2448], ["O", 0.3597, 0.3878, 0.5584], ["Ga", 0.832, 0.8366, 0.5948], ["O", 0.8178, 0.1947, 0.3868], ["O", 0.6744, 0.3186, 0.5275], ["Ga", 0.3171, 0.6566, 0.6898], ["Ga", 0.0218, 0.8709, 0.3224], ["O", 0.6178, 0.0959, 0.5703], ["O", 0.056, 0.0302, 0.3639], ["O", 0.2608, 0.8032, 0.0393], ["O", 0.7916, 0.2214, 0.7296], ["Ga", 0.0926, 0.255, 0.7356], ["Ga", 0.6627, 0.4652, 0.6265], ["O", 0.958, 0.4284, 0.0669], ["Ga", 0.4012, 0.1358, 0.547], ["Ga", 0.8282, 0.743, 0.1422], ["O", 0.6547, 0.8359, 0.537], ["O", 0.4323, 0.9739, 0.5774], ["O", 0.6013, 0.4405, 0.3045], ["O", 0.2976, 0.7617, 0.8057], ["Sc", 0.8518, 0.3179, 0.5211], ["O", 0.6877, 0.6177, 0.6953], ["Sc", 0.2204, 0.3507, 0.4665], ["O", 0.8271, 0.7154, 0.4845], ["Ga", 0.9205, 0.0818, 0.4319], ["Ga", 0.7639, 0.4684, 0.2886], ["O", 0.5653, 0.3852, 0.7212], ["Sc", 0.22, 0.6412, 0.3713], ["O", 0.6109, 0.4535, 0.0385], ["O", 0.3722, 0.138, 0.9556], ["O", 0.8625, 0.7729, 0.7459], ["Ga", 0.3889, 0.214, 0.276], ["O", 0.1385, 0.5546, 0.2189], ["Ga", 0.5914, 0.9517, 0.6337], ["Ga", 0.0989, 0.8181, 0.067], ["O", 0.0252, 0.1114, 0.7716], ["Ga", 0.2589, 0.8946, 0.8848], ["O", 0.493, 0.9147, 0.1602], ["Ga", 0.8862, 0.0979, 0.6933], ["O", 0.6366, 0.0547, 0.0449], ["O", 0.5747, 0.5535, 0.515], ["O", 0.7905, 0.2791, 0.9502], ["O", 0.9836, 0.7073, 0.07], ["Ga", 0.0141, 0.0533, 0.9235], ["O", 0.3594, 0.532, 0.0695], ["O", 0.4649, 0.2254, 0.4244], ["Ga", 0.3556, 0.6847, 0.0964], ["O", 0.2455, 0.294, 0.3061], ["O", 0.8511, 0.0216, 0.9126], ["O", 0.0601, 0.7287, 0.3837], ["O", 0.274, 0.9072, 0.4039], ["Sc", 0.4762, 0.4374, 0.4327], ["O", 0.6107, 0.1149, 0.8392], ["O", 0.265, 0.7101, 0.5417], ["Ga", 0.5855, 0.3521, 0.1672], ["O", 0.5665, 0.1912, 0.2355], ["O", 0.2392, 0.2731, 0.7921], ["Ga", 0.5064, 0.0469, 0.943], ["O", 0.4308, 0.1912, 0.6948], ["O", 0.4265, 0.9165, 0.913], ["O", 0.2427, 0.5203, 0.7176], ["Sc", 0.2673, 0.4367, 0.1957], ["O", 0.0848, 0.3435, 0.603], ["Sc", 0.6462, 0.1714, 0.4108], ["Ga", 0.8478, 0.3525, 0.8112], ["O", 0.6105, 0.8698, 0.7746]]}, "structure_after_r2scan": {"lattice_angstrom": [[11.333, -0.017, -0.128], [-0.017, 11.721, 0.365], [-0.128, 0.365, 11.472]], "sites_fractional": [["O", 0.2286, 0.0116, 0.7566], ["Ga", 0.5889, 0.0409, 0.2057], ["O", 0.6783, 0.7592, 0.2413], ["O", 0.815, 0.4919, 0.8825], ["Ga", 0.3133, 0.1265, 0.8017], ["O", 0.8134, 0.9666, 0.692], ["Sc", 0.9569, 0.6085, 0.4549], ["Sc", 0.7827, 0.8726, 0.854], ["Ga", 0.3321, 0.84, 0.5691], ["O", 0.8495, 0.5897, 0.2142], ["O", 0.9987, 0.5958, 0.6322], ["Ga", 0.5927, 0.8083, 0.1116], ["O", 0.0879, 0.9231, 0.9383], ["Sc", 0.6162, 0.219, 0.69], ["O", 0.7563, 0.3545, 0.176], ["Sc", 0.8577, 0.5941, 0.7427], ["Ga", 0.9965, 0.5616, 0.1418], ["Ga", 0.1223, 0.5007, 0.623], ["O", 0.8652, 0.4549, 0.4164], ["Sc", 0.7523, 0.8515, 0.3692], ["O", 0.4956, 0.7299, 0.0174], ["O", 0.1978, 0.3509, 0.0471], ["O", 0.0297, 0.1666, 0.0441], ["O", 0.0074, 0.3506, 0.846], ["O", 0.7338, 0.8045, 0.0205], ["Sc", 0.4773, 0.783, 0.834], ["O", 0.3198, 0.0738, 0.2725], ["O", 0.9628, 0.1579, 0.5619], ["Ga", 0.0444, 0.3179, 0.0085], ["O", 0.2404, 0.1534, 0.5074], ["O", 0.8255, 0.4329, 0.6602], ["Ga", 0.7376, 0.1289, 0.9467], ["O", 0.3325, 0.7307, 0.2392], ["O", 0.1302, 0.5088, 0.4591], ["O", 0.6664, 0.0046, 0.3422], ["O", 0.4704, 0.7495, 0.6428], ["O", 0.1457, 0.8862, 0.1923], ["Ga", 0.4745, 0.5109, 0.9551], ["Sc", 0.3797, 0.3718, 0.7261], ["O", 0.446, 0.6104, 0.8262], ["O", 0.3446, 0.5016, 0.3398], ["Ga", 0.6034, 0.6919, 0.5812], ["Ga", 0.781, 0.4176, 0.0259], ["O", 0.4135, 0.3193, 0.1458], ["Ga", 0.3329, 0.2873, 0.9987], ["Ga", 0.2095, 0.055, 0.3944], ["Sc", 0.3201, 0.899, 0.2483], ["O", 0.4186, 0.3769, 0.8998], ["O", 0.8846, 0.9304, 0.4691], ["O", 0.8859, 0.8591, 0.2449], ["O", 0.3522, 0.3796, 0.5507], ["Ga", 0.8385, 0.8365, 0.6003], ["O", 0.82, 0.1969, 0.3927], ["O", 0.6722, 0.3179, 0.5257], ["Ga", 0.3344, 0.6437, 0.6963], ["Ga", 0.0339, 0.8715, 0.3129], ["O", 0.621, 0.0938, 0.5747], ["O", 0.0553, 0.0276, 0.3538], ["O", 0.2402, 0.7695, 0.993], ["O", 0.8003, 0.2216, 0.7199], ["Ga", 0.0894, 0.2622, 0.7465], ["Ga", 0.6637, 0.4647, 0.6222], ["O", 0.9548, 0.4312, 0.0705], ["Ga", 0.3981, 0.1295, 0.5505], ["Ga", 0.8276, 0.7462, 0.1506], ["O", 0.6642, 0.8394, 0.543], ["O", 0.429, 0.9715, 0.5839], ["O", 0.6005, 0.4349, 0.3018], ["O", 0.291, 0.7914, 0.7452], ["Sc", 0.856, 0.312, 0.5289], ["O", 0.6892, 0.6092, 0.6914], ["Sc", 0.2095, 0.342, 0.4633], ["O", 0.8309, 0.7171, 0.49], ["Ga", 0.9247, 0.0799, 0.4324], ["Ga", 0.7654, 0.4624, 0.2885], ["O", 0.5609, 0.3802, 0.7134], ["Sc", 0.2289, 0.6353, 0.3707], ["O", 0.6097, 0.4552, 0.0343], ["O", 0.3715, 0.1398, 0.9588], ["O", 0.8644, 0.764, 0.7514], ["Ga", 0.384, 0.2167, 0.2784], ["O", 0.1404, 0.5568, 0.2114], ["Ga", 0.5903, 0.9472, 0.6311], ["Ga", 0.1013, 0.8135, 0.0611], ["O", 0.0235, 0.1231, 0.7895], ["Ga", 0.2408, 0.8892, 0.8617], ["O", 0.4879, 0.9207, 0.1694], ["Ga", 0.8957, 0.096, 0.6951], ["O", 0.6331, 0.053, 0.052], ["O", 0.5726, 0.5568, 0.5084], ["O", 0.7834, 0.2765, 0.9487], ["O", 0.9772, 0.7123, 0.0714], ["Ga", 0.0102, 0.0607, 0.9419], ["O", 0.3646, 0.5397, 0.0697], ["O", 0.4633, 0.2222, 0.4269], ["Ga", 0.3523, 0.6909, 0.0882], ["O", 0.2416, 0.2972, 0.3038], ["O", 0.8495, 0.0202, 0.9243], ["O", 0.0665, 0.7268, 0.3765], ["O", 0.2672, 0.9028, 0.4226], ["Sc", 0.4781, 0.4356, 0.4316], ["O", 0.6105, 0.1165, 0.8415], ["O", 0.2831, 0.689, 0.5373], ["Ga", 0.5832, 0.3519, 0.1667], ["O", 0.5668, 0.1923, 0.2372], ["O", 0.2408, 0.2671, 0.8002], ["Ga", 0.5033, 0.0462, 0.9451], ["O", 0.4268, 0.1874, 0.6956], ["O", 0.4119, 0.928, 0.8991], ["O", 0.2531, 0.5087, 0.7174], ["Sc", 0.2674, 0.441, 0.1889], ["O", 0.0792, 0.3456, 0.6069], ["Sc", 0.647, 0.1728, 0.4119], ["Ga", 0.8452, 0.3498, 0.8096], ["O", 0.6175, 0.8769, 0.7816]]}, "run_times": ["r²SCAN and HSE06 on the channel's crystal in our DFT code (4 atoms): 11 s on 16 vCPUs (Intel Xeon).", "melt, quench and vibrations of the glass with PET-MAD, 6 runs (115 atoms): 1,073 to 2,518 s each on 4 vCPUs (AMD EPYC, Intel Xeon).", "r²SCAN relaxation of the glass in our DFT code, 6 runs (115 atoms): 68 to 419 s each on 16 vCPUs (AMD EPYC, Intel Xeon).", "levels of the glass in our DFT code, once with HSE06 and twice with dielectric-dependent PBE0, 6 runs (115 atoms): 384 to 700 s each on 16 vCPUs (AMD EPYC, Intel Xeon).", "melt and quench of the insulator on the channel with PET-MAD, 10 runs (302 atoms): 812 to 4,090 s each on 16 vCPUs (AMD EPYC, Intel Xeon).", "r²SCAN relaxation of the stack in our DFT code, 10 runs (392 atoms): 371 to 760 s each on 16 vCPUs (AMD EPYC)."]}